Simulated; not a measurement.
{"formula": "In2O3", "space_group": "Ia-3", "property": "relaxed structure and ground state", "method": {"name": "r²SCAN", "program": "VASP 6.6.1", "in_general": "The crystal is relaxed with density functional theory in VASP, a plane-wave PAW code, using r²SCAN, a meta-GGA functional, with spin. DFT starts from a learned potential's guess (PET-MAD or PET-OMat) where that lies near the starting structure, and from the starting structure too where the guess goes far. A few collinear magnetic orders are tried wherever a moment survives, and the relaxation keeps the starting symmetry unless such an order lowers it. All this is at 0 K, for perfectly ordered crystals, without zero-point energy, spin–orbit coupling, a Hubbard U or long-range dispersion forces. VASP gives the energies, forces and stresses, and our own optimiser moves the atoms and the cell, with the stress corrected for the finite cutoff."}, "values": {"volume_Å3_per_atom": 13.11, "density_g_per_cm3": 7.04, "formation_energy_eV_per_atom": -1.854, "cohesive_energy_eV_per_atom": 4.5, "band_gap_eV": 1.65, "least_direct_gap_eV": 1.65, "magnetic_order": "none"}, "structure": {"cell": {"a": 10.159}, "sites": [["In", "8a", 0, 0, 0], ["In", "24d", 0.2839, 0, 0.25], ["O", "48e", 0.0953, 0.1401, 0.6322]], "relaxed_in": "r²SCAN", "starting_structure": "a measured one from the Crystallography Open Database", "before_relaxation": {"space_group": "Ia-3", "cell": {"a": 10.117}, "sites": [["In", "8a", 0, 0, 0], ["In", "24d", 0.2837, 0, 0.25], ["O", "48e", 0.0942, 0.1412, 0.6296]]}}, "measured": ["Measured at an unlisted temperature: a = 10.117 Å (Marezio, Acta Crystallographica, 1966; COD 2310009). The relaxed volume is 1.2% larger. In the measured cell, the relaxed fractional coordinates put every atom within 0.04 Å of its measured place."], "notes_on_the_results": {"notes": ["Relaxed In₂O₃: space group Ia-3, 40 atoms in the primitive cell, 13.11 Å³ per atom, 7.04 g/cm³", "Neighbours: In1 has 6 O at 2.18 Å [InO₆ octahedron, angles 81 to 99°]. In2 has 6 O (2 at 2.14, 2 at 2.21 and 2 at 2.23 Å). O has 4 In at 2.14 to 2.23 Å. The shortest In–In distance is 3.36 Å.", "Formation energy: −1.854 eV per atom, from tetragonal In (space group I4/mmm) and O₂ molecules.", "Cohesive energy: 4.50 eV per atom, from free atoms. The elements' own are In 2.40, O 2.81. These all leave out spin–orbit coupling, which usually lowers a free atom's energy more than a bound one's, and so would probably lower the crystal's cohesive energy by up to about 0.08 eV per atom.", "Magnetism: no moments survive from a start with parallel spins.", "Band gap (r²SCAN): 1.65 eV, direct, at Γ."]}, "run_times": {"this_calculation": ["The learned potential PET-MAD, first guess at the structure, which DFT may not use (40 atoms): 16 s on 4 vCPUs (Intel Xeon).", "VASP, r²SCAN single point (40 atoms, 3×3×3 k-mesh, spin-polarised, light settings): 23 min on 4 vCPUs (AMD EPYC).", "VASP, r²SCAN single point (40 atoms, 4×4×4 k-mesh): 10 min on 16 vCPUs (AMD EPYC).", "The learned potential PET-OMat, finite-difference Hessian to precondition DFT's relaxation (40 atoms): 17 s on 4 vCPUs (Intel Xeon).", "VASP, r²SCAN relaxation (40 atoms, 3×3×3 k-mesh, 2 steps): 9.2 min on 16 vCPUs (AMD EPYC).", "VASP, r²SCAN single point with band energies (40 atoms, 3×3×3 k-mesh, bands at 27 k-points): 24 min on 16 vCPUs (Intel Xeon).", "Together these used 13 vCPU-hours."]}}